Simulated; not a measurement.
{"reaction": "SbH2(NEtMe) → SbH2(NHMe) + C2H4", "what": "Loss of an alkene from NEtMe in (ethylmethylamido)dihydridoantimony, in the gas", "ligands": {"NEtMe": "ethylmethylamido", "NHMe": "methylamido"}, "about": "Each species is calculated as one uncharged molecule in vacuum, in its lowest form found, whatever its form in a real solid, liquid or vapour. Molecules are chosen to fill series, and some have never been made.", "series": ["Loss of an alkene from NEtMe in MH2(NEtMe), in the gas", "Loss of an alkene from X in SbH2X, in the gas"], "method": {"program": "The DFT code, in Gaussian basis sets, with all electrons and scalar relativity (X2C).", "structures": "Shapes, conformers and spins were searched with the learned potential OrbMol-v2. The lowest few of each spin were then relaxed in PBE0-D3(BJ), which also gave the harmonic vibrations. That used x2c-TZVPPall on C and H, and the energies' basis on other atoms.", "energies": "Single points on those structures, each with a search for lower electronic states, in x2c-TZVPPall (quadruple zeta from K on) with added diffuse functions, and with no counterpoise correction. Open shells are unrestricted, and so is a singlet where that lowers it. Each species has the spin that is lowest in ωB97M-V, which is the main method. ωB97M(2) is a double hybrid.", "CCSD(T)": "On restricted Hartree–Fock orbitals, in x2c-TZVPPall, plus MP2's change on going to x2c-QZVPPall with added diffuse functions. Hf to Hg instead have cc-pwCVTZ-PP and cc-pwCVQZ-PP, with core potentials. The valence is correlated, with any shells just under it, and the rest is frozen. It isn't extrapolated to a complete basis.", "thermal_terms": "An ideal gas at 1 bar, of rigid rotors with PBE0-D3(BJ)'s unscaled harmonic vibrations. The entropy of modes under about 100 cm⁻¹ is damped by Grimme's formula. Only one conformer counts, so entropies and free energies of floppy molecules are rough. All the methods share these terms, and the spin–orbit shift.", "charges_and_bond_orders": "Intrinsic charges and spin populations come from the DFT code's own form of intrinsic atomic orbitals, and bond orders are Wiberg–Mayer indices in similar orbitals.", "spin_orbit_coupling": "Its shift is that of self-consistent two-component PBE0, in a triple-zeta basis with spin–orbit core potentials on heavy atoms. A light degenerate radical has its first-order lowering instead, and a free F, Cl or Br atom has its hydride's shift plus that lowering (an atom's from the DFT code's built-in PBE atom)."}, "check_against_measurements": "This kind of step is unchecked, as the check had no such case. On 16 measured enthalpies of reductive elimination (of H2, CH4, SiH4 or a halogen, mostly from groups 13 and 14), ωB97M-V is off by a mean of 11 kJ/mol (3.7%), and passes the marks that were set beforehand.", "check_of_the_search": "Of 139 random reactions that were searched again, with 2.5 times the effort and other random starts, 0 of 263 species and 2 of 32 saddles came out over 4 kJ/mol lower. The largest fall in a barrier was 41 kJ/mol (13%). The reaction enthalpies moved by a mean of 0.1 kJ/mol (0.04%). That leaves out 1 whose repeat hadn't ended.", "products_less_reactants": {"enthalpy_at_298_K_kJ_per_mol": {"ωB97M-V": 76.2, "PBE0-D3(BJ)": 90.0, "r²SCAN-D4": 81.1, "ωB97M(2)": 79.4, "CCSD(T)": 74.6}, "agreement": "The 5 values agree on its sign. They span 15 kJ/mol, or 20% of ωB97M-V's.", "its_parts_kJ_per_mol": {"ωB97M-V electronic energy": 86.1, "spin–orbit shift": 0.0, "PBE0-D3(BJ) zero-point energy": -13.5, "heating to 298 K": 3.7}, "PBE0-D3(BJ)_entropy_at_298_K_J_per_mol_K": 163, "ωB97M-V_Gibbs_energy_at_1_bar_kJ_per_mol": {"298 K": 28, "500 K": -6, "700 K": -39}, "D3(BJ)_dispersion's_part_of_PBE0's_value_kJ_per_mol": 12.2}, "barrier": {"path": "One step, in the reactant's spin, in which a hydrogen moves from the alkyl group's second carbon to the ligand's donor atom, whose bond to that group breaks. No other mechanism was searched, and one may be faster.", "search": "It's the lowest found in 24 tries with the learned potential OrbMol-v2, refined in PBE0-D3(BJ). Only the potential's own saddle, which lies close by, was followed downhill to both sides.", "check_against_measurements": "This kind of step is unchecked, as the check had no such case. A check on 9 measured activation energies (of β-hydride elimination from alkyls of B, Al and Ga, and of the decay of SiH4, Si2H6 and GeH4) missed its marks, as only 5 gave a saddle in PBE0. With ωB97M-V added for such saddles, 9 of the same cases give one, and ωB97M-V is off by a mean of 10 kJ/mol (6.3%), and most on Si2H6, whose saddle lies under its products. Its changes between like molecules are 83% off, and too few are clear for a verdict.", "from_the_separate_reactants_to_the_saddle_without_tunnelling": {"enthalpy_at_298_K_kJ_per_mol": {"ωB97M-V": 265.9, "PBE0-D3(BJ)": 251.1, "r²SCAN-D4": 240.7, "ωB97M(2)": 265.0, "CCSD(T)": 260.0}, "agreement": "The 5 values agree on its sign. They span 25 kJ/mol, or 9% of ωB97M-V's.", "its_parts_kJ_per_mol": {"ωB97M-V electronic energy": 282.4, "spin–orbit shift": -0.2, "PBE0-D3(BJ) zero-point energy": -16.3, "heating to 298 K": 0.0}, "PBE0-D3(BJ)_entropy_at_298_K_J_per_mol_K": 0, "ωB97M-V_Gibbs_energy_at_1_bar_kJ_per_mol": {"298 K": 266, "500 K": 266, "700 K": 266}, "D3(BJ)_dispersion's_part_of_PBE0's_value_kJ_per_mol": -0.5}, "saddle_in_PBE0-D3(BJ)": {"imaginary_wavenumber_cm⁻¹": 1230, "breaking": [{"bond": "C–H", "length_Å": 1.681, "order": 0.29}, {"bond": "N–C", "length_Å": 1.544, "order": 0.87}], "forming": [{"bond": "N–H", "length_Å": 1.159, "order": 0.56}], "moving_hydrogen's_intrinsic_charge_e": 0.28, "centre's_intrinsic_charge_e": 0.51, "atoms_Å": "Sb 0.000 0.000 0.000; H -0.859 0.311 -1.450; H -0.010 1.668 0.381; C 3.948 -0.924 -0.828; C 2.583 -1.109 -1.378; N 1.936 0.213 -0.908; C 2.009 1.247 -1.954; H 2.921 0.300 -0.304; H 4.749 -0.788 -1.548; H 4.224 -1.599 -0.022; H 2.489 -1.164 -2.465; H 2.001 -1.924 -0.934; H 3.049 1.317 -2.284; H 1.696 2.209 -1.551; H 1.374 0.990 -2.801"}}, "rates": {"method": "Transition-state theory for this one path, with no tunnelling or recrossing. It's capped where the step or its reverse would outrun the collisions of hard spheres 5 Å across. It's the forward rate alone, in the high-pressure limit, so a small molecule at a reactor's pressure can be far slower, and a surface far faster. The rates aren't checked against measurements, and an error of 10 kJ/mol changes one 8-fold at 300 °C. The methods share their entropies, whose error can be tenfold too, and isn't in the spread.", "200 °C": {"log10_of_the_rate_per_s": {"ωB97M-V": -16.4, "PBE0-D3(BJ)": -14.7, "r²SCAN-D4": -13.6, "ωB97M(2)": -16.3, "CCSD(T)": -15.7}, "spread_across_methods_in_powers_of_ten": 2.8, "in_ωB97M-V": {"set_by": "the saddle", "ΔH_kJ_per_mol": 266, "log10_of_the_prefactor_of_exp(−ΔH/RT)_per_s": 13.0}}, "300 °C": {"log10_of_the_rate_per_s": {"ωB97M-V": -11.2, "PBE0-D3(BJ)": -9.8, "r²SCAN-D4": -8.9, "ωB97M(2)": -11.1, "CCSD(T)": -10.6}, "spread_across_methods_in_powers_of_ten": 2.3, "in_ωB97M-V": {"set_by": "the saddle", "ΔH_kJ_per_mol": 266, "log10_of_the_prefactor_of_exp(−ΔH/RT)_per_s": 13.1}}, "400 °C": {"log10_of_the_rate_per_s": {"ωB97M-V": -7.5, "PBE0-D3(BJ)": -6.4, "r²SCAN-D4": -5.6, "ωB97M(2)": -7.4, "CCSD(T)": -7.1}, "spread_across_methods_in_powers_of_ten": 2.0, "in_ωB97M-V": {"set_by": "the saddle", "ΔH_kJ_per_mol": 266, "log10_of_the_prefactor_of_exp(−ΔH/RT)_per_s": 13.2}}}, "species": [{"species": "SbH2(NEtMe)", "name": "(ethylmethylamido)dihydridoantimony", "formula": "C3H10NSb", "spin": "singlet", "starts_relaxed": {"by the learned potential": 32, "by DFT, until clearly higher": 3}, "in_PBE0-D3(BJ)": {"bonds_to_the_centre": [{"ligand": "H", "count": 1, "distances_Å": {"Sb–H": 1.713}, "bond_order": 0.96, "relaxed_force_constant_N_per_m": 222, "ligand's_intrinsic_charge_e": -0.11}, {"ligand": "H", "count": 1, "distances_Å": {"Sb–H": 1.729}, "bond_order": 0.93, "relaxed_force_constant_N_per_m": 204, "ligand's_intrinsic_charge_e": -0.14}, {"ligand": "NEtMe", "count": 1, "distances_Å": {"Sb–N": 2.03}, "bond_order": 0.88, "relaxed_force_constant_N_per_m": 253, "ligand's_intrinsic_charge_e": -0.32}], "angles_degrees": {"H–Sb–H": [90], "H–Sb–N": [93, 98]}, "centre's_charge_e": {"intrinsic": 0.57, "Bader": 1.2}, "dipole_moment_D": 0.68, "highest_filled_level_eV": -6.23, "orbital_gap_eV": 5.62, "zero_point_energy_kJ_per_mol": 324.9, "entropy_at_298_K_J_per_mol_K": 373, "strongest_harmonic_infrared_bands_[cm⁻¹,km/mol]": [[1872, 208], [1945, 181], [2971, 71], [3038, 59], [3110, 58]], "atoms_Å": "Sb 0.000 0.000 0.000; H -1.199 0.919 -0.807; H 0.442 1.395 0.921; C 3.576 -0.175 -0.434; C 2.520 -0.616 -1.437; N 1.331 0.212 -1.517; C 1.568 1.545 -2.022; H 3.942 0.831 -0.650; H 4.433 -0.851 -0.453; H 3.175 -0.174 0.584; H 2.967 -0.651 -2.439; H 2.207 -1.639 -1.206; H 2.155 1.487 -2.946; H 2.105 2.205 -1.325; H 0.618 2.025 -2.260"}}, {"species": "SbH2(NHMe)", "name": "dihydrido(methylamido)antimony", "formula": "CH6NSb", "spin": "singlet", "starts_relaxed": {"by the learned potential": 24, "by DFT, until clearly higher": 2}, "in_PBE0-D3(BJ)": {"bonds_to_the_centre": [{"ligand": "H", "count": 1, "distances_Å": {"Sb–H": 1.713}, "bond_order": 0.96, "relaxed_force_constant_N_per_m": 222, "ligand's_intrinsic_charge_e": -0.11}, {"ligand": "H", "count": 1, "distances_Å": {"Sb–H": 1.728}, "bond_order": 0.93, "relaxed_force_constant_N_per_m": 206, "ligand's_intrinsic_charge_e": -0.14}, {"ligand": "NHMe", "count": 1, "distances_Å": {"Sb–N": 2.027}, "bond_order": 0.9, "relaxed_force_constant_N_per_m": 255, "ligand's_intrinsic_charge_e": -0.33}], "angles_degrees": {"H–Sb–H": [90], "H–Sb–N": [93, 98]}, "centre's_charge_e": {"intrinsic": 0.58, "Bader": 1.2}, "dipole_moment_D": 0.83, "highest_filled_level_eV": -6.76, "orbital_gap_eV": 5.99, "zero_point_energy_kJ_per_mol": 177.2, "entropy_at_298_K_J_per_mol_K": 317, "strongest_harmonic_infrared_bands_[cm⁻¹,km/mol]": [[480, 83], [1119, 57], [1880, 218], [1946, 169], [2984, 74]], "atoms_Å": "Sb 0.000 0.000 0.000; H -1.096 0.503 1.217; H 1.321 0.557 0.965; C -0.033 2.976 -0.472; N -0.275 1.687 -1.089; H -0.277 3.779 -1.174; H 0.998 3.128 -0.125; H -0.689 3.090 0.394; H 0.183 1.609 -1.986"}}, {"species": "C2H4", "name": "ethylene", "formula": "C2H4", "smiles": "C=C", "spin": "singlet"}], "run_times": ["search over shapes, conformers and spins, with the learned potential OrbMol-v2, 3 runs (6 to 15 atoms): 14 to 72 s each on 4 vCPUs (AMD EPYC).", "PBE0-D3(BJ) relaxations and vibrations, in the DFT code (15 atoms): 173 s on 8 vCPUs (AMD EPYC).", "single points in four functionals, with PBE0's charges and bond orders, in the DFT code, 2 runs (15 atoms): 92 to 138 s each on 8 vCPUs (AMD EPYC).", "PBE0-D3(BJ) relaxations and vibrations, in the DFT code, 2 runs (6 to 9 atoms): 10 to 146 s each on 4 vCPUs (AMD EPYC).", "single points in four functionals, with PBE0's charges and bond orders, in the DFT code, 2 runs (6 to 9 atoms): 17 to 64 s each on 4 vCPUs (AMD EPYC).", "PBE0 single points without and with spin–orbit coupling, in the DFT code, 4 runs (6 to 15 atoms): 3 to 16 s each on 4 vCPUs (AMD EPYC).", "CCSD(T) in a triple-zeta basis, and MP2 in a quadruple-zeta one, in the DFT code, 2 runs (15 atoms): 83 to 97 s each on 16 vCPUs (AMD EPYC).", "CCSD(T) in a triple-zeta basis, and MP2 in a quadruple-zeta one, in the DFT code (9 atoms): 29 s on 8 vCPUs (AMD EPYC).", "CCSD(T) in a triple-zeta basis, and MP2 in a quadruple-zeta one, in the DFT code (6 atoms): 5 s on 4 vCPUs (AMD EPYC).", "search for the saddle point, with the learned potential OrbMol-v2 (15 atoms): 216 s on 4 vCPUs (Intel Xeon).", "PBE0-D3(BJ) saddle search and vibrations, in the DFT code (15 atoms): 104 s on 8 vCPUs (AMD EPYC)."]}